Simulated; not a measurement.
{"formula": "CaIrB", "space_group": "Cmce", "property": "optical response and colour of a metal", "method": {"name": "r²SCAN", "program": "dft", "known_error": "In our tests on 21 metals, its reflectance near 633 nm missed the measured one by 4 percentage points in the median, but by 19 to 28 in copper, TiN and AuAl₂, and in an earlier test by 38 in VN."}, "notes": ["The spectrum is that of independent particles, without local fields or spin–orbit coupling. The free electrons' damping isn't calculated, but taken as 0.1 eV. The transitions between bands are smeared by 0.1 eV, and their lifetimes, which would smooth peaks and dips, are left out.", "A reflectance is a flat surface's at normal incidence, and the colour is that of its mirror reflection in daylight. They and ε are means over polarisations. The film is free-standing and has that mean ε, and the sunlight is AM1.5G. The sphere is far smaller than the wavelength, and a value for a range is a mean over photon energy.", "The lowest plasmon is taken as the first energy at which ε₁ rises through zero with an ε₂ under 2, or under 5 if that zero is sharp. The strongest peak of energy loss can lie far higher. Over 8 eV ε₁ often grazes zero, so the plasmon can be many eV wide, and another zero could have counted. Its energy hasn't been tested against measurement."], "values": {"unscreened_plasma_energy_of_free_electrons_eV": 2.99, "least_unscreened_plasma_energy_over_polarisations_eV": 1.42, "polarisation_of_plasmon_and_onset": "along c", "lowest_plasmon_eV": 13.18, "interband_onset_eV": null, "reflectance_percent": {"450 nm": 47, "550 nm": 46, "633 nm": 44, "650 nm": 44}, "permittivity_at_633_nm": {"ε1": 1.6, "ε2": 11}, "interband_ε2": {"0.5 eV": 57, "0.75 eV": 19, "1 eV": 21, "1.25 eV": 25, "1.5 eV": 16, "2 eV": 12, "3 eV": 9.3, "5 eV": 4.8}, "colour_CIELAB": {"L*": 74, "a*": -1, "b*": -1, "C*": 1}, "sunlight_absorbed_by_an_opaque_piece_percent": 49, "daylight_through_a_10_nm_film_percent": 35, "width_of_hyperbolic_range_eV": 0.0, "absorption_of_a_small_sphere_in_water_um2_per_um3": {"400 to 700 nm": 17, "700 to 1350 nm": 5.8}, "mean_interband_ε2_from_800_to_2500_nm": 23}, "structure": {"cell": {"a": 8.862, "b": 7.091, "c": 6.86}, "sites": [["Ca", "8d", 0.1904, 0, 0], ["Ir", "8f", 0, 0.1428, 0.3656], ["B", "8f", 0, 0.1463, 0.666]], "relaxed_in": "r²SCAN", "starting_structure": "a calculated one from the Alexandria database"}, "ground_state": {"method": "r²SCAN", "program": "dft", "energy_above_hull_meV_per_atom": 16, "magnetic_order": "none"}, "notes_on_the_results": {"notes": ["The free electrons' plasma energy is 2.99 eV (1.4 along a, 3.5 along b and 3.6 along c). The plasmon is given for light polarised along c, where the crystal conducts best. That polarisation's ε₁ first rises through zero at 3.97 eV, but with an ε₂ of 5.5 that is too damped to count as a plasmon. The lowest zero that is sharp, or has little loss, is the plasmon at 13.18 eV.", "Up to 8 eV, the mean ε₂ of the transitions between bands has local peaks of 26 at 1.2 eV and 5.0 at 6.4 eV. For light polarised along c, the ε₂ of the transitions between bands is already over 1 at 0.3 eV, the lowest energy that is looked at, so no onset is given. A clear window, in which it stays under 1 just above the plasmon, is looked for only where the plasmon lies under 5 eV.", "At 633 nm, by axis, ε is 8.9 + 5.1i along a, 1.2 + 14i along b and −5.4 + 15i along c. Depending on the polarisation, it reflects 29% along a, 46% along b and 57% along c, a contrast of 28 points.", "The absorption of a small sphere of it in water has no strong, clear peak between 0.5 and 5 eV, but rises to 69 μm² per μm³ by 5 eV. The sphere's plasmon needs ε₁ near −3.5 and a small ε₂.", "From 0.64 eV to 5.36 eV, ε₁ is negative for one polarisation and positive for another, and that is the widest of several such stretches. But to count as hyperbolic it has to be larger in size than ε₂ in both, and no such range is 0.05 eV wide. Within that stretch it comes nearest at 1.56 eV, where ε is 6.2 + 5.1i along a, −6.2 + 17i along b and −17 + 19i along c."]}, "run_times": {"this_property": ["r²SCAN single point with independent-particle optics (12 atoms, 300 k-points, 150-point k-mesh for the optics, 165 bands, k·p interpolation between the k-points): 95 s on 4 vCPUs (AMD EPYC)."]}}